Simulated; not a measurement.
{"film": "Ir", "face": "Ir(211)", "precursor": "Ir(EtCp)(chd)", "co_reactants": ["N2H4"], "abbreviations": {"EtCpH": "1-ethylcyclopentadiene, C7H10", "EtCp": "ethylcyclopentadienyl, C7H9", "chd": "1,3-cyclohexadiene, C6H8", "C6H6": "benzene, C6H6"}, "about": "A calculated cycle of thermal atomic layer deposition (ALD), in growth on one face of the film itself, so it says nothing of nucleation on another material. Its values are calculated, and use a measurement only where they say so. The precursor and the process may never have been tried, and volatility wasn't calculated. * marks an adsorbed species, (g) a gas and (s) a solid. Formulas show which atoms are joined, and no multiple bonds.", "caveat": "In rev-vdW-DF2's tests of this slab with Cl, CO and an adatom, a finer k-mesh than the energies' moved an energy of adsorption by up to 0.008 eV (0.4%), a wider cell (where the site was the same) by 0.009 eV (0.5%), and more held layers by 0.02 eV (1.2%), where the percentages are of those energies' mean size.", "series": ["Thermal ALD on Ir(211) with N2H4, in which the metal's precursor changes", "Thermal ALD on Ir(211) from Ir(EtCp)(chd), in which the co-reactant changes", "Thermal ALD from Ir(EtCp)(chd) and N2H4, in which the film or its face changes"], "conditions": "Ir(EtCp)(chd) at 10 Pa for 2 s, then N2H4 at 100 Pa for 10 s, each followed by 5 s in vacuum.", "method": {"slab": "The slab was cut from the crystal at rev-vdW-DF2's lattice (a = 3.859 Å), and is 8.5 Å thick, with its lowest 50% of atoms held. It has (111) terraces three atoms wide, between (100) steps.", "dft": "Plane-wave PAW DFT in our DFT code. Each adsorbed fragment and each step was calculated alone on a slab about 11 to 14 Å wide. Learned potentials proposed poses and paths, and rev-vdW-DF2 gave the structures and the adsorbates' harmonic vibrations. r²SCAN+rVV10, optB88-vdW and RPBE are single points on those. optB88-vdW is close kin to rev-vdW-DF2, so their agreement shows little. RPBE has no dispersion, and can leave a molecule unbound on those structures, which acts as a false barrier to its landing, so its kinetics means little for bulky precursors.", "network": "The steps were listed by rule: the loss of each ligand, the scissions of small fragments, chosen transfers of H and of ligands, and the ways to volatile products. A step outside that list may be faster. A metal complex or silane that any of our cycles doses is taken only in the pose in which it lands, even where a step makes it on the face. Some have a form that is lower by 0.2 to about 2 eV, so such a step can be far too slow. A larger ligand breaks down only by the one or two routes that a rough search with the learned potential PET-MAD found easiest, and takes H in one order. That choice matters: for one Ru precursor, adding other cycles' carbon fragments cut the growth 7 to 600 times, and the precursor's own deposition thousands of times.", "rates": "Harmonic transition-state theory, on the adsorbates' own modes less a saddle's lowest, with those under 50 cm⁻¹ raised to that, and ideal gases with their full entropy. There's no tunnelling, and equivalent paths count once. Diffusion and a molecule's landing in its adsorbed state are assumed to have no barrier. An atom joins or leaves a solid, with no barrier, as a bare adatom. On a flat face a lone one usually lies well above the solid, so the last ligand may leave more easily at a real step or island. A metal atom can also do so with one of the face's O, as at a kink, and in a further run with one halogen. Either can give etching, which may or may not be real. Where DFT's layers of a compound film's own elements, or of Al or Zn, gather into islands, atoms also pass straight between those and the solids, which can speed etching as well as growth, though a step's values are a lone adatom's. Other atoms first have to leave theirs.", "simulation": "Our own mean-field rate equations, with 15 sites a nm² and nothing fitted to measurements, ran from the clean face for up to 100 cycles. Residues can go on building up for thousands, so even a growth that isn't marked as still changing may later fall, or stop. By-products never return, one with a metal, Si or B but no C or H leaves no faster than its vapour pressure in that functional allows (where it isn't also a reactant, and the calculated solids and 100 Pa of O2 can make it up; RPBE's is often many powers of ten above the others', and can give false etching), and the face keeps its structure. In a cycle, residues stay on top and block the face, and a solid that their chemical potentials favour is only noted. The precursor was also run by itself, on the steps that all its cycles on this face share, and once more with its metal's carbides, nitrides, oxides and phosphides free to grow and one atomic layer of the film within reach. Any carbon of its own can also become graphite, with no barrier, in a third such run, and in no other. In those three its own O, and its N except on a nitride, are crowded as its other fragments are. No other solid has a surface of its own, so the model can miss the growth of an oxide that ends a real window. The cycles ended sooner only where they repeated exactly, or were very slow to integrate. Any others are marked as still changing if their deposit varied by over 5% plus 0.005 atoms a nm² in the last 30, unless they swing. A swing's mean can depend on the time steps. Bare foreign adatoms that are under 1e-20 a site name no solid, unless the face also holds islands of them, or bare carbon chains.", "crowding": "A fragment's binding weakens as in DFT's layers of it, or of one with the same two or more atoms other than H, and steeply beyond the densest, which a small cell can make too sharp for a large ligand. Any other, and NH3, is raised by the layer's spreading pressure times its van der Waals footprint, and if it's volatile by at most its binding. Any attraction in DFT's layers is left out, unless single atoms gather into islands. A gas with a calculated vapour pressure counts as volatile above 1e-4 Pa, a sharp switch that can itself start or stop the growth. Only this cycle's own layers lend their curves, so another cycle on this face may crowd the same fragment differently. A molecule that may lie on top of the layer takes almost no room, so one that evaporates slowly can pile up past a layer. A metal complex's saddle is raised as its reactants are, and any other by the mean of its two sides. There are no hydrogen bonds between unlike species, so NH3 and H2O are hindered too much. In 5678 of our rev-vdW-DF2 calculations of a fragment or a saddle in a layer of another, made after this rule was chosen, the mean rise was 0.52 eV, and 0.80 eV by this rule, whose mean error was 0.50 eV (77% of the rises' mean size). 40% of those layers were of O, CO, Cl or F, and 75% on pure metals. A full layer can jam, since a step's products need their whole size in it, which can give a false lack of growth. Growth can be very sensitive to those sizes: making one residue 7% smaller cut one cycle's a hundredfold, and giving fragments that differ only in H their own sizes, in place of one, moved some onsets by over 200 K, in several functionals alike. The model also assumes that H crowds only H, that bare metal atoms crowd only each other, that a co-reactant's own O, N, halogen, Si, B, Al or Zn species crowd only each other (but for O beside a halide or oxide precursor), and that all the rest crowd each other. In DFT's layers those groups do crowd each other. The assumption stands in for a real layer's defects and for reactions on top of it, so the groups' amounts can add up to more than a real face holds. One further run has a single group. Where a layer was calculated in two cells, and its lone fragment binds more strongly in the wider one than in the narrower, that gain is left out, as is any smaller repulsion."}, "checks_against_measurements": ["This model missed our pass mark against published processes (70% of each outcome right, and temperatures within 50 K, better than guessing their median and 75% in order). So did an earlier version, whose cases guided its changes. It ran at its own doses, on flat faces, and is fitted to no case, but wasn't built blind to any. Growth counted, self-limited or not, at any temperature that the paper tried, unless one foreign solid stayed favoured. The figures are rev-vdW-DF2's. Its new cases are too few for a pass. Of 6 processes that grew the metal, it grew it in 3, but all of those are just old cases with one more dose. In 6 that grew an oxide or a nitride, it grew no metal, but nothing else either. For 7 precursors, its temperatures of decomposition were a mean 219 K from the published ones (42% of the absolute temperature; +162 K with its sign), or 120 K (23%; +40 K) if their carbon can become graphite, against 85 K for guessing their median. Many of the published ones are only upper bounds, and one is disputed. On the old cases, which are no test of the changes, it grew the metal in 19 of the 24 that did (RPBE in 4, and rev-vdW-DF2 in 2 if every adsorbate crowds every other), and wrongly in 3 of the 11 that didn't. It was off by 78 K (16%; +58 K) in 18 lowest reported temperatures of growth, against 47 K for guessing, and by 267 K (50%; +255 K) in 8 of decomposition, or 126 K (24%; +37 K) with graphite, against 86 K. Temperatures outside 50 to 650 °C count as those ends, and without graphite 9 of the 15 precursors didn't decompose below 650 °C. Most of the processes that grew the metal burn the ligands of Ru, Rh or Ir, and none confirms the model's growth from a chloride, or of a silicide or an aluminide.", "Against the tabulated enthalpies of 26 whole reactions of 12 precursors (halides, carbonyls and RuO₄), for each molecule of precursor, the mean absolute error was 1.57 eV (47% of the mean size) in rev-vdW-DF2, 1.59 (47%) in r²SCAN+rVV10, 1.94 (57%) in optB88-vdW and 1.76 (52%) in RPBE. Every one was too far uphill in every method, so the methods' spread doesn't show this error. VASP repeated three of them in all but RPBE, and was a further 0.05 to 0.36 eV uphill (2% to 13% of the error). In rev-vdW-DF2, 93 differences between them of over 0.3 eV (5.1 on average) were 15% off, and 95% had the right sign. So rev-vdW-DF2 missed our pass mark (0.5 eV and 15%). For 3 that burn two precursors' ligands, the mean absolute error was 5.53 eV (8.9% of the mean size) in rev-vdW-DF2, 4.46 (7.1%) in r²SCAN+rVV10, 5.67 (9.1%) in optB88-vdW and 4.88 (7.8%) in RPBE. So rev-vdW-DF2 missed our pass mark (the same).", "Against 15 barriers of small molecules on Ru, Rh, Ir and NiAl, derived from measurements (three are those of functionals that match molecular beams, one of them RPBE), the mean absolute error was 0.41 eV (46% of the mean size) in rev-vdW-DF2, 0.50 (55%) in r²SCAN+rVV10, 0.35 (39%) in optB88-vdW and 0.16 (18%) in RPBE. On average rev-vdW-DF2 put the 7 from the gas 0.56 eV (77%) too low, the 5 splittings on the surface 0.29 eV (31%) too low and the 3 recombinations 0.28 eV (22%) too high. In rev-vdW-DF2, 29 differences between them of over 0.2 eV (0.87 on average) were 58% off, and 86% had the right sign. So rev-vdW-DF2 missed our pass mark (0.2 eV and 25%, with differences under 50% off and 85% right in sign). RPBE met it. Trends between faces are barely tested. No measured case had a halogen, a precursor or a large ligand, or was on Mo or a silicide.", "Against 9 binding energies of H, O and small molecules on Ru, Rh and Ir, derived from measurements, the mean absolute error was 0.33 eV (29% of the mean size) in rev-vdW-DF2, 0.49 (43%) in r²SCAN+rVV10, 0.33 (29%) in optB88-vdW and 0.29 (25%) in RPBE. In rev-vdW-DF2, all of them were too strong. RPBE's error is mostly that of NH₃ and two alkanes, which it binds too weakly or not at all. In rev-vdW-DF2, 7 differences between them of over 0.2 eV (0.61 on average) were 25% off, and 100% had the right sign. So rev-vdW-DF2 missed our pass mark (0.2 eV and 25%, with differences under 50% off and 85% right in sign). Trends between faces are barely tested. No measured case had a halogen, a precursor or a large ligand, or was on Mo or a compound."], "this_network": {"fragments": 82, "steps": {"with a saddle": 104, "with no saddle on their lowest proposed path": 2, "with an estimated top": 1}, "layers": 13}, "how_steps_are_given": "Each functional's list is the reaction energy and the barrier (electronic, in eV), and log10 of the rate constant per second at 200, 300 and 400 °C. All are for the bare face, and count from reactants that lie apart, so crowding changes them. A rate is the constant times each reactant's coverage, and a landing's is for one site at its dose's pressure. The bonds and the prefactor are rev-vdW-DF2's, and the prefactor goes with the electronic barrier at 300 °C. The lists of fastest steps rank only scissions, chosen transfers and desorption, and not additions or most other reverse steps, which may be faster.", "cycle": {"simulation": "rev-vdW-DF2's at 400 °C", "outcome": "self-limited growth", "its last cycle's balance for each Ir atom, to two figures, without traces but with side reactions, which an endless supply of gas can make huge": "Ir(EtCp)(chd)(g) + 2.8e+06 N2H4(g) → Ir(s) + 0.57 cyclo[C(CHCH3)CHCHCHCH](g) + 0.79 C6H6(g) + 44 NHNH(g) + 4.2 HCN(g) + 5.7e+06 H2(g) + 2.8e+06 N2(g) + 0.046 CH4(g) + 3600 NH3(g)", "doubt": "For its gases to leave at 400 °C, the model's crowding has to weaken their binding: cyclo[C(CHCH3)CHCHCHCH]'s by at least 1.2 eV. On a real face they may stay, or react in another way.", "route": "One closed route along that cycle's net flows, for one unit of Ir. Others run beside it, so its net reaction needn't be the balance.", "net": {"reaction": "Ir(EtCp)(chd)(g) + 7/2 N2H4(g) → Ir(s) + C6H6(g) + 7 HCN(g) + 9 H2(g)", "electronic energy, and free energy at 200, 300 and 400 °C with each gas at 1 bar, in eV": {"rev-vdW-DF2": [8.01, -2.83, -4.58, -6.36], "r²SCAN+rVV10": [9.3, -1.54, -3.29, -5.06], "optB88-vdW": [7.17, -3.67, -5.42, -7.19], "RPBE": [6.49, -4.35, -6.1, -7.88]}, "agreement": "The functionals agree on the sign at 300 °C, where they differ by up to 2.81 eV, or 58% of its mean size.", "by_other_methods": {"about": "Enthalpy at 298 K, partly from measurement. The gases and the solid's free atoms are in each method, in Gaussians, with rev-vdW-DF2's vibrations. The atoms condense by their elements' measured enthalpies of sublimation (CRC Handbook, 2000), and a compound forms from its elements in rev-vdW-DF2. It has no spin–orbit coupling, whose lowering of a heavy atom would put deposition further downhill. No rate or simulation uses it. Against the tabulated enthalpies of 12 reductions of gaseous halides and oxides by H₂, the mean absolute error was 0.46 eV (20% of the mean size) in ωB97M-V, 0.55 (23%) in ωB97M(2) and 0.35 (15%) in CCSD(T). So ωB97M-V missed our pass mark (0.5 eV and 15%). On the 26 reactions by which the slabs' methods were checked, the mean absolute error was 0.72 eV (21% of the mean size) in ωB97M-V, 0.85 (25%) in ωB97M(2) and 0.32 (9.4%) in CCSD(T). On the 3 that burn ligands, the mean absolute error was 1.68 eV (2.7% of the mean size) in ωB97M-V, 1.68 (2.7%) in ωB97M(2) and 0.32 (2.1%) in CCSD(T) (on the 1 that gave a value). No scored case had Rh or Ir.", "enthalpy_at_25_°C_eV": {"CCSD(T)": 5.04, "ωB97M-V": 5.92, "ωB97M(2)": 6.04}}}, "doses": [{"dose": "Ir(EtCp)(chd)", "sum": "Ir(EtCp)(chd)(g) → Ir(s) + C6H6(g) + CCHCHC(C)CC* + 9/2 H2(g)", "steps": [{"step": "Ir(EtCp)(chd)(g) → Ir(EtCp)(chd)*", "rev-vdW-DF2": [-4.97, 0.0, 3.6, 3.6, 3.5], "r²SCAN+rVV10": [-5.69, 0.0, 3.6, 3.6, 3.5], "optB88-vdW": [-4.84, 0.0, 3.6, 3.6, 3.5], "RPBE": [-1.91, 0.0, 3.6, 3.6, 3.5]}, {"step": "Ir(EtCp)(chd)* → Ir(chd)* + (EtCp)*", "rev-vdW-DF2": [-1.4, 0.11, 11.9, 12.1, 12.3], "r²SCAN+rVV10": [-1.47, 0.11, 11.9, 12.1, 12.3], "optB88-vdW": [-1.41, 0.11, 12.0, 12.1, 12.3], "RPBE": [-1.57, 0.08, 12.2, 12.3, 12.4], "bonds_at_the_saddle": "Ir–C 2.69 Å", "log10_prefactor": 13.1}, {"step": "Ir(chd)* → Ir(cyclo[CH2CHCHCHCHCH])* + H*", "rev-vdW-DF2": [-0.58, 0.36, 10.0, 10.5, 10.9], "r²SCAN+rVV10": [-0.7, 0.31, 10.6, 11.0, 11.3], "optB88-vdW": [-0.5, 0.45, 9.0, 9.7, 10.2], "RPBE": [-0.48, 0.44, 9.2, 9.8, 10.3], "bonds_at_the_saddle": "C–H 1.39 Å", "log10_prefactor": 13.7}, {"step": "(EtCp)* → cyclo[C(CHCH3)CHCHCHCH]* + H*", "rev-vdW-DF2": [-0.53, 0.4, 9.7, 10.3, 10.7], "r²SCAN+rVV10": [-0.69, 0.42, 9.6, 10.1, 10.5], "optB88-vdW": [-0.46, 0.37, 10.1, 10.6, 10.9], "RPBE": [-0.24, 0.46, 9.1, 9.8, 10.2], "bonds_at_the_saddle": "C–H 1.72 Å", "log10_prefactor": 13.8}, {"step": "Ir(cyclo[CH2CHCHCHCHCH])* → Ir* + cyclo[CH2CHCHCHCHCH]*", "rev-vdW-DF2": [-0.04, 0.89, 3.9, 5.4, 6.6], "r²SCAN+rVV10": [-0.05, 0.91, 3.7, 5.3, 6.5], "optB88-vdW": [-0.02, 0.94, 3.4, 5.1, 6.3], "RPBE": [0.01, 1.07, 2.0, 3.9, 5.3], "bonds_at_the_saddle": "Ir–C 2.53 Å", "log10_prefactor": 13.3}, {"step": "cyclo[C(CHCH3)CHCHCHCH]* → cyclo[C(CHCH2)CHCHCHCH]* + H*", "rev-vdW-DF2": [-0.57, 0.38, 9.4, 9.9, 10.3], "r²SCAN+rVV10": [-0.68, 0.36, 9.7, 10.2, 10.5], "optB88-vdW": [-0.46, 0.52, 8.0, 8.7, 9.3], "RPBE": [-0.53, 0.51, 8.1, 8.8, 9.3], "bonds_at_the_saddle": "C–H 1.44 Å", "log10_prefactor": 13.3}, {"step": "cyclo[C(CHCH2)CHCHCHCH]* → cyclo[C(CHCH)CHCHCHCH]* + H*", "rev-vdW-DF2": [0.08, 0.68, 7.0, 8.0, 8.8], "r²SCAN+rVV10": [-0.02, 0.65, 7.3, 8.3, 9.0], "optB88-vdW": [0.19, 0.8, 5.8, 7.0, 7.9], "RPBE": [0.3, 0.87, 5.0, 6.4, 7.4], "bonds_at_the_saddle": "C–H 1.50 Å", "log10_prefactor": 14.0}, {"step": "cyclo[C(CHCH)CHCHCHCH]* → cyclo[C(CHCH)CCHCHCH]* + H*", "rev-vdW-DF2": [-0.27, 0.8, 6.3, 7.5, 8.4], "r²SCAN+rVV10": [-0.46, 0.73, 7.0, 8.1, 8.9], "optB88-vdW": [-0.11, 0.95, 4.7, 6.2, 7.3], "RPBE": [0.15, 1.2, 2.0, 4.0, 5.4], "bonds_at_the_saddle": "C–H 1.47 Å", "log10_prefactor": 14.6}, {"step": "cyclo[C(CHCH)CCHCHCH]* → cyclo[C(CCH)CCHCHCH]* + H*", "rev-vdW-DF2": [-0.34, 0.65, 7.4, 8.4, 9.2], "r²SCAN+rVV10": [-0.49, 0.59, 8.1, 9.0, 9.7], "optB88-vdW": [-0.25, 0.75, 6.4, 7.7, 8.5], "RPBE": [-0.3, 0.71, 6.8, 8.0, 8.8], "bonds_at_the_saddle": "C–H 1.48 Å", "log10_prefactor": 14.2}, {"step": "cyclo[CH2CHCHCHCHCH]* → C6H6* + H*", "rev-vdW-DF2": [-0.47, 0.67, 8.0, 9.0, 9.8], "r²SCAN+rVV10": [-0.59, 0.69, 7.8, 8.9, 9.7], "optB88-vdW": [-0.4, 0.69, 7.9, 8.9, 9.7], "RPBE": [-0.36, 0.7, 7.7, 8.8, 9.6], "bonds_at_the_saddle": "C–H 1.59 Å", "log10_prefactor": 15.0}, {"step": "cyclo[C(CCH)CCHCHCH]* → cyclo[C(CCH)CCCHCH]* + H*", "rev-vdW-DF2": [0.48, 1.27, 1.8, 4.0, 5.5], "r²SCAN+rVV10": [0.63, 1.48, -0.4, 2.2, 4.0], "optB88-vdW": [0.35, 1.17, 2.9, 4.9, 6.3], "RPBE": [-0.04, 0.86, 6.2, 7.6, 8.6], "bonds_at_the_saddle": "C–H 1.50 Å", "log10_prefactor": 15.2}, {"step": "cyclo[C(CCH)CCCHCH]* → CHCC(C)CHCHC*", "rev-vdW-DF2": [-0.39, 0.9, 3.5, 5.2, 6.4], "r²SCAN+rVV10": [-0.42, 0.91, 3.4, 5.1, 6.3], "optB88-vdW": [-0.42, 0.88, 3.8, 5.4, 6.5], "RPBE": [-0.4, 0.91, 3.4, 5.1, 6.3], "bonds_at_the_saddle": "C–C 1.90 Å", "log10_prefactor": 13.1}, {"step": "CHCC(C)CHCHC* → CCHCHC(C)CC* + H*", "rev-vdW-DF2": [0.03, 0.92, 5.0, 6.5, 7.6], "r²SCAN+rVV10": [-0.1, 0.86, 5.6, 7.0, 8.0], "optB88-vdW": [0.07, 0.97, 4.5, 6.1, 7.2], "RPBE": [0.11, 0.99, 4.2, 5.9, 7.1], "bonds_at_the_saddle": "C–H 1.44 Å", "log10_prefactor": 14.6}, {"step": "C6H6* → C6H6(g)", "rev-vdW-DF2": [2.67, 2.67, -10.5, -5.6, -2.2], "r²SCAN+rVV10": [3.14, 3.14, -15.4, -9.7, -5.7], "optB88-vdW": [2.47, 2.47, -8.3, -3.8, -0.7], "RPBE": [1.11, 1.11, 6.1, 8.1, 9.5], "log10_prefactor": 17.9}, {"step": "2 H* → H2*, with no saddle by assumption", "times": "9/2", "note": "Many starts of H2* fell apart as they relaxed on the learned potential PET-MAD, so the simulation lets it split and rejoin with no saddle, beside any path that has one. DFT didn't test that.", "reaction_energy_eV": {"rev-vdW-DF2": 1.48, "r²SCAN+rVV10": 1.76, "optB88-vdW": 1.35, "RPBE": 1.31}}, {"step": "H2* → H2(g)", "times": "9/2", "rev-vdW-DF2": [0.06, 0.06, 11.6, 11.6, 11.5], "r²SCAN+rVV10": [0.07, 0.07, 11.5, 11.5, 11.4], "optB88-vdW": [0.07, 0.07, 11.4, 11.4, 11.4], "RPBE": [-0.02, 0.0, 12.4, 12.2, 12.1], "log10_prefactor": 12.1}, {"step": "Ir* → Ir(s)", "reaction_energy_eV": {"rev-vdW-DF2": -0.52, "r²SCAN+rVV10": -0.51, "optB88-vdW": -0.49, "RPBE": -0.47}}]}, {"dose": "N2H4", "sum": "CCHCHC(C)CC* + 7/2 N2H4(g) → 7 HCN(g) + 9/2 H2(g)", "steps": [{"step": "N2H4(g) → N2H4*", "times": "7/2", "rev-vdW-DF2": [-2.08, 0.0, 5.2, 5.1, 5.1], "r²SCAN+rVV10": [-2.34, 0.0, 5.2, 5.1, 5.1], "optB88-vdW": [-2.02, 0.0, 5.2, 5.1, 5.1], "RPBE": [-1.23, 0.0, 5.2, 5.1, 5.1]}, {"step": "N2H4* → 2 NH2*", "times": "7/2", "rev-vdW-DF2": [-2.42, 0.19, 12.2, 12.4, 12.6], "r²SCAN+rVV10": [-2.56, 0.28, 11.3, 11.7, 12.0], "optB88-vdW": [-2.44, 0.16, 12.6, 12.8, 12.9], "RPBE": [-2.45, 0.14, 12.8, 12.9, 13.1], "bonds_at_the_saddle": "N–N 1.78 Å", "log10_prefactor": 14.1}, {"step": "NH2* → NH* + H*", "times": "7", "rev-vdW-DF2": [0.11, 1.38, 0.6, 2.8, 4.4], "r²SCAN+rVV10": [0.07, 1.41, 0.3, 2.5, 4.1], "optB88-vdW": [0.14, 1.44, -0.1, 2.2, 3.9], "RPBE": [0.14, 1.51, -0.8, 1.6, 3.4], "bonds_at_the_saddle": "N–H 1.48 Å", "log10_prefactor": 14.9}, {"step": "NH* → H* + N*", "times": "7", "rev-vdW-DF2": [-0.14, 1.17, 2.2, 4.1, 5.4], "r²SCAN+rVV10": [-0.24, 1.15, 2.4, 4.2, 5.5], "optB88-vdW": [-0.11, 1.23, 1.5, 3.5, 4.9], "RPBE": [-0.13, 1.27, 1.0, 3.1, 4.6], "bonds_at_the_saddle": "N–H 1.41 Å", "log10_prefactor": 14.3}, {"step": "CCHCHC(C)CC* + H* → CHCC(C)CHCHC*", "rev-vdW-DF2": [-0.03, 0.89, 4.2, 5.8, 7.0], "r²SCAN+rVV10": [0.1, 0.97, 3.3, 5.1, 6.4], "optB88-vdW": [-0.07, 0.9, 4.0, 5.7, 6.9], "RPBE": [-0.11, 0.89, 4.2, 5.8, 7.0], "bonds_at_the_saddle": "C–H 1.44 Å", "log10_prefactor": 13.6}, {"step": "CHCC(C)CHCHC* → CHCCCHCHC* + C*", "rev-vdW-DF2": [-0.19, 1.6, -3.3, -0.4, 1.6], "r²SCAN+rVV10": [-0.42, 1.65, -3.8, -0.9, 1.2], "optB88-vdW": [-0.1, 1.77, -5.2, -2.0, 0.3], "RPBE": [-0.04, 1.89, -6.5, -3.0, -0.6], "bonds_at_the_saddle": "C–C 2.07 Å", "log10_prefactor": 13.6}, {"step": "CHCCCHCHC* → CCHCHC* + CHC*", "rev-vdW-DF2": [-0.47, 1.07, 2.2, 4.1, 5.5], "r²SCAN+rVV10": [-0.6, 1.09, 1.9, 3.9, 5.3], "optB88-vdW": [-0.3, 1.15, 1.3, 3.3, 4.8], "RPBE": [-0.37, 1.23, 0.4, 2.6, 4.2], "bonds_at_the_saddle": "C–C 1.76 Å", "log10_prefactor": 13.5}, {"step": "CCHCHC* → CHCHC* + C*", "rev-vdW-DF2": [-0.35, 1.17, 1.0, 3.1, 4.6], "r²SCAN+rVV10": [-0.51, 1.11, 1.6, 3.6, 5.0], "optB88-vdW": [-0.35, 1.21, 0.6, 2.8, 4.3], "RPBE": [-0.3, 1.25, 0.2, 2.4, 4.0], "bonds_at_the_saddle": "C–C 1.73 Å", "log10_prefactor": 13.4}, {"step": "CHCHC* → CHC* + CH*", "rev-vdW-DF2": [-0.16, 1.4, -1.1, 1.4, 3.2], "r²SCAN+rVV10": [-0.22, 1.37, -0.8, 1.6, 3.4], "optB88-vdW": [-0.1, 1.43, -1.5, 1.1, 2.9], "RPBE": [-0.15, 1.45, -1.6, 1.0, 2.8], "bonds_at_the_saddle": "C–C 2.07 Å", "log10_prefactor": 13.7}, {"step": "CHC* → CH* + C*", "times": "2", "rev-vdW-DF2": [0.23, 1.35, -0.8, 1.7, 3.4], "r²SCAN+rVV10": [0.16, 1.33, -0.7, 1.8, 3.5], "optB88-vdW": [0.19, 1.31, -0.4, 1.9, 3.6], "RPBE": [0.15, 1.32, -0.5, 1.9, 3.6], "bonds_at_the_saddle": "C–C 2.28 Å", "log10_prefactor": 13.5}, {"step": "CH* → C* + H*", "times": "3", "rev-vdW-DF2": [0.05, 0.94, 4.4, 6.0, 7.1], "r²SCAN+rVV10": [-0.08, 0.89, 4.9, 6.4, 7.4], "optB88-vdW": [0.09, 0.99, 3.9, 5.5, 6.7], "RPBE": [0.12, 0.99, 3.9, 5.5, 6.7], "bonds_at_the_saddle": "C–H 1.51 Å", "log10_prefactor": 14.2}, {"step": "C* + N* → CN*", "times": "7", "rev-vdW-DF2": [0.1, 1.28, -0.5, 1.8, 3.5], "r²SCAN+rVV10": [0.18, 1.38, -1.7, 0.9, 2.7], "optB88-vdW": [0.16, 1.32, -1.0, 1.5, 3.2], "RPBE": [0.27, 1.41, -1.9, 0.7, 2.5], "bonds_at_the_saddle": "C–N 2.09 Å", "log10_prefactor": 13.1}, {"step": "CN* + H* → HCN*", "times": "7", "rev-vdW-DF2": [0.4, 0.92, 3.3, 5.0, 6.3], "r²SCAN+rVV10": [0.54, 0.98, 2.7, 4.5, 5.8], "optB88-vdW": [0.24, 0.92, 3.3, 5.0, 6.2], "RPBE": [0.12, 0.92, 3.3, 5.0, 6.2], "bonds_at_the_saddle": "C–H 1.49 Å", "log10_prefactor": 13.1}, {"step": "HCN* → HCN(g)", "times": "7", "rev-vdW-DF2": [2.01, 2.01, -4.5, -0.9, 1.6], "r²SCAN+rVV10": [2.27, 2.27, -7.3, -3.2, -0.4], "optB88-vdW": [1.92, 1.92, -3.6, -0.1, 2.3], "RPBE": [1.42, 1.42, 1.8, 4.3, 6.0], "log10_prefactor": 16.7}, {"step": "2 H* → H2*, with no saddle by assumption", "times": "9/2", "values": "as above"}, {"step": "H2* → H2(g)", "times": "9/2", "values": "as above"}]}]}, "competing_reactions": {"fastest_steps_of_each_reactant_and_ligand": {"Ir(EtCp)(chd)*": [{"step": "Ir(EtCp)(chd)* → Ir(chd)* + (EtCp)*", "values": "as above"}, {"step": "Ir(EtCp)(chd)* → Ir(cyclo[CH2CHCHCHCHCH])(EtCp)* + H*", "note": "Its top is the highest of several saddles.", "rev-vdW-DF2": [-1.3, 0.13, 11.3, 11.5, 11.7], "r²SCAN+rVV10": [-1.5, 0.15, 11.1, 11.4, 11.6], "optB88-vdW": [-1.22, 0.11, 11.5, 11.8, 11.9], "RPBE": [-1.23, 0.12, 11.5, 11.7, 11.8], "bonds_at_the_saddle": "C–H 1.14 Å", "log10_prefactor": 12.7}, {"step": "Ir(EtCp)(chd)* → Ir(cyclo[C(CHCH3)CHCHCHCH])(chd)* + H*", "rev-vdW-DF2": [-1.33, 0.31, 9.4, 9.9, 10.2], "r²SCAN+rVV10": [-1.54, 0.26, 9.9, 10.3, 10.6], "optB88-vdW": [-1.3, 0.37, 8.7, 9.3, 9.8], "RPBE": [-1.12, 0.4, 8.4, 9.1, 9.5], "bonds_at_the_saddle": "C–H 1.16 Å", "log10_prefactor": 12.6}, {"step": "Ir(EtCp)(chd)* → Ir(EtCp)(chd)(g)", "rev-vdW-DF2": [4.97, 4.97, -33.9, -24.6, -18.1], "r²SCAN+rVV10": [5.69, 5.69, -41.5, -30.9, -23.4], "optB88-vdW": [4.84, 4.84, -32.5, -23.4, -17.1], "RPBE": [1.91, 1.91, -1.3, 2.3, 4.8], "log10_prefactor": 19.1}], "N2H4*": [{"step": "N2H4* → 2 NH2*", "values": "as above"}, {"step": "N2H4* → NH2NH* + H*", "rev-vdW-DF2": [-0.53, 0.66, 7.7, 8.6, 9.3], "r²SCAN+rVV10": [-0.63, 0.7, 7.3, 8.3, 9.0], "optB88-vdW": [-0.48, 0.7, 7.3, 8.3, 9.0], "RPBE": [-0.38, 0.75, 6.7, 7.8, 8.6], "bonds_at_the_saddle": "N–H 1.50 Å", "log10_prefactor": 14.4}, {"step": "N2H4* → N2H4(g)", "rev-vdW-DF2": [2.08, 2.08, -4.2, -0.5, 2.0], "r²SCAN+rVV10": [2.34, 2.34, -6.9, -2.8, 0.1], "optB88-vdW": [2.02, 2.02, -3.5, 0.1, 2.5], "RPBE": [1.23, 1.23, 4.9, 7.0, 8.4], "log10_prefactor": 17.8}], "(EtCp)*": [{"step": "(EtCp)* → cyclo[C(CHCH3)CHCHCHCH]* + H*", "values": "as above"}], "chd*": [{"step": "chd* → cyclo[CH2CHCHCHCHCH]* + H*", "rev-vdW-DF2": [-0.51, 0.52, 8.4, 9.2, 9.7], "r²SCAN+rVV10": [-0.62, 0.47, 8.9, 9.6, 10.1], "optB88-vdW": [-0.42, 0.62, 7.4, 8.3, 9.0], "RPBE": [-0.27, 0.72, 6.3, 7.4, 8.2], "bonds_at_the_saddle": "C–H 1.39 Å", "log10_prefactor": 13.8}, {"step": "chd* → chd(g)", "rev-vdW-DF2": [3.42, 3.42, -17.6, -11.4, -7.0], "r²SCAN+rVV10": [3.89, 3.89, -22.6, -15.5, -10.5], "optB88-vdW": [3.31, 3.31, -16.4, -10.4, -6.2], "RPBE": [2.04, 2.04, -2.9, 0.7, 3.3], "log10_prefactor": 18.7}]}, "the_precursor_alone": {"about": "One dose and purge of the precursor on the clean face at 400 °C, in rev-vdW-DF2's simulation.", "gases_given_off_less_taken_up_per_nm2": {"H2(g)": 14, "Ir(EtCp)(chd)(g)": -4.4, "C6H6(g)": 3.4, "cyclo[C(CHCH3)CHCHCHCH](g)": 2.5}, "left_on_each_nm2": {"CCHCHC(C)CC*": 1.9, "CCHCHCC*": 0.98, "CHCHC*": 0.3}, "doubt": "For its gases to leave at 400 °C, the model's crowding has to weaken their binding: cyclo[C(CHCH3)CHCHCHCH]'s by at least 1.2 eV. On a real face they may stay, or react in another way.", "one_of_its_routes": "Ir(EtCp)(chd)(g) → Ir(s) + cyclo[C(CHCH3)CHCHCHCH](g) + C6H6(g) + 3/2 H2(g)", "steps": [{"step": "Ir(EtCp)(chd)(g) → Ir(EtCp)(chd)*", "values": "as above"}, {"step": "Ir(EtCp)(chd)* → Ir(chd)* + (EtCp)*", "values": "as above"}, {"step": "Ir(chd)* → Ir(cyclo[CH2CHCHCHCHCH])* + H*", "values": "as above"}, {"step": "(EtCp)* → cyclo[C(CHCH3)CHCHCHCH]* + H*", "values": "as above"}, {"step": "Ir(cyclo[CH2CHCHCHCHCH])* → Ir* + cyclo[CH2CHCHCHCHCH]*", "values": "as above"}, {"step": "cyclo[C(CHCH3)CHCHCHCH]* → cyclo[C(CHCH3)CHCHCHCH](g)", "rev-vdW-DF2": [3.97, 3.97, -22.5, -15.2, -10.1], "r²SCAN+rVV10": [4.53, 4.53, -28.4, -20.1, -14.3], "optB88-vdW": [3.8, 3.8, -20.6, -13.6, -8.8], "RPBE": [2.12, 2.12, -2.8, 1.1, 3.8], "log10_prefactor": 19.7}, {"step": "cyclo[CH2CHCHCHCHCH]* → C6H6* + H*", "values": "as above"}, {"step": "C6H6* → C6H6(g)", "values": "as above"}, {"step": "2 H* → H2*, with no saddle by assumption", "times": "3/2", "values": "as above"}, {"step": "H2* → H2(g)", "times": "3/2", "values": "as above"}, {"step": "Ir* → Ir(s)", "values": "as above"}]}, "by_thermodynamics": {"about": "Each reactant's most favourable overall reaction by itself or with the film, whatever its rate, among the calculated solids and this network's gases, by rev-vdW-DF2's free energy at 300 °C.", "Ir(EtCp)(chd)": {"reaction": "Ir(EtCp)(chd)(g) → Ir(s) + 35/4 C(s) + 17/4 CH4(g)", "electronic energy, and free energy at 200, 300 and 400 °C with each gas at 1 bar, in eV": {"rev-vdW-DF2": [-5.58, -7.75, -8.15, -8.54], "r²SCAN+rVV10": [-5.75, -7.93, -8.33, -8.71], "optB88-vdW": [-5.77, -7.94, -8.34, -8.73], "RPBE": [-4.66, -6.84, -7.24, -7.62]}, "agreement": "The functionals agree on the sign at 300 °C, where they differ by up to 1.10 eV, or 14% of its mean size."}, "N2H4": {"reaction": "N2H4(g) → 2 H2(g) + N2(g)", "electronic energy, and free energy at 200, 300 and 400 °C with each gas at 1 bar, in eV": {"rev-vdW-DF2": [-0.21, -1.88, -2.13, -2.38], "r²SCAN+rVV10": [-0.06, -1.73, -1.98, -2.23], "optB88-vdW": [-0.34, -2.0, -2.25, -2.51], "RPBE": [-0.4, -2.07, -2.32, -2.57]}, "agreement": "The functionals agree on the sign at 300 °C, where they differ by up to 0.34 eV, or 16% of its mean size."}}, "decomposition_in_the_gas": {"method": "Single points in Gaussian bases in our DFT code, on PBE0-D3(BJ) structures, for the single steps that a search with the learned potential OrbMol-v2 found likeliest. Saddles have transition-state theory's rates, and bonds that break without one a ceiling, from rejoining at every collision. The rates are for 10 Pa of the vapour in 100 Pa of N2, and are forward ones alone, so less is lost where the products rejoin. Surfaces, chains and routes of several steps aren't counted, and can be far faster. Against 5 measured rates of silanes' and aluminium alkyls' eliminations at high pressure, the rates were off by a mean factor of 18.1 in ωB97M-V, 19.8 in PBE0-D3(BJ) and 86.0 in r²SCAN-D4. As free-energy barriers, in ωB97M-V, 8 differences between them of over 0.2 eV (0.68 on average) were 29% off, and 100% had the right sign. So ωB97M-V missed our pass mark (tenfold, with differences under 50% off and 85% right in sign). No transition metal's rate was checked, nor the slowing at low pressure. These rates aren't in the simulation.", "Ir(EtCp)(chd)": {"fastest_at_400_°C": "Ir(EtCp)(chd) → Ir(cyclo[C(CH2)CHCHCHCH])(chd) + CH3", "doubts": ["A cyclic diene can pass its hydrogens to the metal and on to another ligand, or lose them as H2, in several steps, which the total lacks."], "log10 of a ceiling on the calculated channels' forward rate per second at 200, 300 and 400 °C": {"ωB97M-V": [-18.8, -12.1, -7.4], "PBE0-D3(BJ)": [-17.1, -10.7, -6.2], "r²SCAN-D4": [-13.6, -7.8, -3.8], "ωB97M(2)": [-19.1, -12.3, -7.6], "CCSD(T)": [-18.1, -11.6, -7.0]}}, "N2H4": {"fastest_at_400_°C": "N2H4 → 2 NH2", "doubts": ["The total lacks N2H4 → NHNH + H2, which has no rate but may be faster."], "log10 of a ceiling on the calculated channels' forward rate per second at 200, 300 and 400 °C": {"ωB97M-V": [-16.7, -11.6, -8.0], "PBE0-D3(BJ)": [-16.1, -11.1, -7.6], "r²SCAN-D4": [-13.5, -9.0, -5.9], "ωB97M(2)": [-16.8, -11.7, -8.1], "CCSD(T)": [-15.6, -10.7, -7.3]}}}}, "simulated_growth": {"about": "Simulated every 25 °C. Growth is the metal's atoms a nm² in the last cycle, and counts from 0.15. It's unlimited, as in chemical vapour deposition, if it's over 30 or if a dose of the precursor by itself still deposits over a quarter as much after 200 to 1,900 s of it, on the shared steps, which lack any traps or routes that this cycle's add. That deposit may then still be changing, by tenfold or more. What one reactant deposits otherwise is named at about that share, and etching is a net loss of the metal. Such rates assume an endless supply of gas. Self-limited growth needn't be saturated, since the cycle may clear the residues that stop a reactant by itself. A window is where growth is self-limited, the metal's share of the deposit is within 9 at.% of the film's, the precursor doesn't go on depositing with its residues, and no foreign solid is named. One is named only if it's favoured at the end of every dose (in unlimited growth, of the precursor's), among the elements and the incomplete set of compounds, nearly all binary, that were calculated. The face also has to hold over one atom a nm² of each of its foreign elements, even if only in whole ligands, so a solid may be favoured within a window too. Of several, the one that gains most for each of its atoms is named, though another may be more stable. Where the cycles swing, and no solid passes that test in all of them, one that passes it in over half of them is named. Wherever growth passed those tests as self-limited, up to five cycles were also run with the precursor's dose 100 times as long, and likewise with that of any co-reactant with Al or Zn. The precursor's part of a deposit is its metal, and that co-reactant's is all the rest. Unless that part was then under 4.5 atoms a nm², or under 7.5 times the usual growth, whole runs followed with the dose 10 and 100 times as long, and one that swings gives its mean. A rise from one length to the next is steep if each usual dose's length adds over 0.15 atoms a nm², and over a quarter of the usual growth. Growth doesn't count as self-limited where that part passes 45 atoms a nm² (80 for the precursor on a metal, with a co-reactant of Si or B, or with one of Al or Zn where the precursor alone deposits under 0.15) with or after a steep rise, even if it then levels off. Where the hundredfold dose gave under 45, but over 13.5 and over 22.5 times the usual growth, a dose 1,000 times as long was run too, which counts only if its own rise is steep. All those runs start from the clean face, which a longer dose can poison sooner, so a rise can be missed. The amounts are given up to 400 °C, and not for the further runs. All four functionals put every checked deposition from a halide, a carbonyl or RuO4 too far uphill, by about half of its enthalpy's mean size, so a lack of growth, or etching, may be false even where they agree.", "doubt": "At 525 to 575 °C in rev-vdW-DF2 the deposit rises in step with the precursor's dose, though the precursor alone deposits almost nothing. That run has only the shared steps, and may crowd the precursor's own O, N or Si differently, so either result may be false. In the model all sites are alike, and each fragment and top has the best place that was found, so on this face every site can act as the step's edge, and the terraces have no paths of their own. As the precursor lands, a ligand already lets go of much of its hold on the metal, so its binding includes that, and its first barriers aren't those of the whole molecule. Whether a search finds such a form is partly chance, and can make similar precursors' binding differ by over 2 eV. The precursor's carbon has no sink in the model's main runs, so any that stays shuts the face, and limits the growth by assumption. A lack of deposition by the precursor alone, or a window's upper end, is therefore no sign that it's stable. In the other limit, if its carbon can also become graphite with no barrier, which may be too easy, the precursor alone first goes on depositing at 50 °C in rev-vdW-DF2. Only bare C atoms and chains become graphite, so any other fragments can jam the face, and delay that by over 100 K. Growth counts as self-limited at 200 to 500 °C in rev-vdW-DF2; 150 to 400 °C in optB88-vdW; 325 to 350 and 475 to 650 °C in RPBE, though it's unlimited at a lower temperature. Only thresholds tell the two apart, so it may still rise in step with the dose. Whether rev-vdW-DF2 has a window rests on which adsorbates are assumed to crowd each other.", "rev-vdW-DF2": {"°C": [100, 150, 200, 250, 300, 350, 400], "Ir in a cycle": [0.097, 0.089, 0.18, 0.42, 0.86, 1.3, 4.4], "Ir from the precursor alone, with no sink for its carbon": [0, 0, 0, 0.0081, 0.013, 0.024, 0.093], "Ir from the precursor alone, if its residues can form solids, and its carbon graphite, with no barrier": [0, 0, 0, 0.0081, 0.027, 0.17], "atoms a nm² in a cycle with longer doses of Ir(EtCp)(chd)": {"350 °C": {"times as long": [1, 10, 100], "Ir": [1.3, 3.4, 6.8]}, "400 °C": {"times as long": [1, 10, 100], "Ir": [4.4, 8.8, 35]}}, "still_changing_in_the_last_cycle": "50 to 75 °C", "earlier_cycles_that_did_grow_where_the_last_doesn't,_if_ten_or_more": {"75 °C": 81, "100 °C": 26, "125 °C": 53}, "C left in broken ligands by its first dose": [15, 19, 19, 19, 19, 19, 19]}, "r²SCAN+rVV10": {"°C": [100, 150, 200, 250, 300, 350, 400], "Ir in a cycle": [0, 0.0063, 0.014, 0.028, 0.053, 0.14, 0.28], "Ir from the precursor alone, with no sink for its carbon": [0, 0, 0, 0, 0, 0, 0.018], "Ir from the precursor alone, if its residues can form solids, and its carbon graphite, with no barrier": [0, 0, 0, 0, 0, 0.014, 0.093], "C left in broken ligands by its first dose": [19, 19, 19, 19, 19, 19, 19], "at_350_°C_where_the_cycles_give_no_growth": {"left_on_each_nm2": {"CCHCHC(C)CC*": 2.6, "H*": 0.61, "CHCHC*": 0.25}, "most_limiting_step": "cyclo[C(CHCH3)CHCHCHCH]* → cyclo[C(CHCH3)CHCHCHCH](g), in the dose and purge of Ir(EtCp)(chd). Its barrier on the bare face is 4.53 eV. Made ten times faster both ways, it raises the growth a few cycles later from 0.14 to 0.61, the most of 30 tried that pile up no residue. Over the last 20 of 200 more cycles the mean growth is 0.61 with that haste, and 0.14 without."}}, "optB88-vdW": {"outcomes": {"50 to 125 °C": "unlimited growth, with solid C favoured", "150 to 375 °C": "self-limited growth, with solid C favoured", "400 °C": "self-limited growth", "425 °C": "growth; the deposit rises steeply with a longer dose of Ir(EtCp)(chd), to several layers", "450 to 650 °C": "unlimited growth, with solid C favoured"}, "°C": [100, 150, 200, 250, 300, 350, 400], "Ir in a cycle": [23, 0.45, 5.0], "Ir from the precursor alone, with no sink for its carbon": [25, 0.039, 0.028, 0.036, 0.054, 0.18], "Ir from the precursor alone, if its residues can form solids, and its carbon graphite, with no barrier": [26, 0.021, 0.028, 0.036, 0.05, 0.17], "atoms a nm² in a cycle with longer doses of Ir(EtCp)(chd)": {"150 °C, where a longer dose's amounts are still changing": {"times as long": [1, 10, 100], "Ir": [0.45, 0.58, 1.9]}}, "still_changing_in_the_last_cycle": "75 to 150 °C", "C left in broken ligands by its first dose": [14, 14, 14, 19, 19, 19, 19]}, "RPBE": {"°C": [100, 150, 200, 250, 300, 350, 400], "Ir in a cycle": [3.6, 12, 28, 18, 20, 120], "Ir from the precursor alone, with no sink for its carbon": [2.4, 12, 9.9, 5.5, 2.5, 0.55], "Ir from the precursor alone, if its residues can form solids, and its carbon graphite, with no barrier": [2.4, 12, 9.9, 5.6, 4.8, 35], "atoms a nm² in a cycle with longer doses of Ir(EtCp)(chd)": {"325 °C, where a longer dose's amounts are still changing": {"times as long": [1, 10, 100], "Ir": [17, 45, 82]}, "350 °C, where a longer dose's amounts are still changing": {"times as long": [1, 10, 100], "Ir": [20, 50, 150]}}, "still_changing_in_the_last_cycle": "75 and 250 to 350 °C", "earlier_cycles_that_did_grow_where_the_last_doesn't,_if_ten_or_more": {"75 °C": 24, "100 °C": 15}, "where_the_layer_swings_from_cycle_to_cycle_so_that_the_last_ones'_mean_is_given": "425 °C", "C left in broken ligands by its first dose": [11, 12], "at_100_°C_where_the_cycles_give_no_growth": {"left_on_each_nm2": {"NHNH*": 7.0, "H*": 5.5, "Ir(cyclo[C(CHCH3)CHCHCHCH])*": 2.1, "NH2*": 0.13}, "most_limiting_step": "Ir(cyclo[C(CHCH3)CHCHCHCH])* → Ir* + cyclo[C(CHCH3)CHCHCHCH]*, in the dose and purge of N2H4. Its barrier on the bare face is 1.21 eV. Made ten times faster both ways, it raises the growth a few cycles later from 0.046 to 0.92, the most of 22 tried that pile up no residue. Over the last 20 of 200 more cycles the mean growth is 1.1 with that haste, and 0.047 without. It makes a bare adatom, which real growth may not need."}}, "rev-vdW-DF2, if every adsorbate crowds every other": {"50 °C": "no growth of Ir", "75 to 150 °C": "no growth of Ir, with solid C favoured", "175 °C": "self-limited growth, with solid C favoured", "200 to 275 °C": "no growth of Ir, with solid C favoured", "300 to 400 °C": "self-limited growth, with solid C favoured", "425 to 650 °C": "unlimited growth, with solid C favoured"}}, "one_simulated_cycle": {"about": "Cycle 3 of rev-vdW-DF2's simulation at 400 °C, on each nm². Only the largest amounts are given.", "doses": [{"dose": "Ir(EtCp)(chd)", "gases_given_off_less_taken_up": {"H2(g)": 14, "Ir(EtCp)(chd)(g)": -4.4, "C6H6(g)": 3.5, "cyclo[C(CHCH3)CHCHCHCH](g)": 2.5, "N2(g)": 0.066}, "left_after_its_purge": {"CCHCHC(C)CC*": 1.9, "CCHCHCC*": 0.94, "N*": 0.79, "CHCHC*": 0.37}}, {"dose": "N2H4", "gases_given_off_less_taken_up": {"H2(g)": 25000000, "N2H4(g)": -12000000, "N2(g)": 12000000, "NH3(g)": 16000, "NHNH(g)": 190, "HCN(g)": 18, "CH4(g)": 0.2}, "left_after_its_purge": {"N*": 0.92, "C*": 0.22}}]}, "simulated_window_up_to_400_°C": {"rev-vdW-DF2": "375 to 400 °C", "r²SCAN+rVV10": "400 °C", "optB88-vdW": "400 °C", "RPBE": "325 to 350 °C", "agreement": "All have one, but no temperature is in all of them.", "rev-vdW-DF2, if every adsorbate crowds every other": "none", "what the precursor's own deposition leaves of each window if its carbon can also become graphite with no barrier": {"rev-vdW-DF2": "375 °C", "r²SCAN+rVV10": "400 °C", "optB88-vdW": "400 °C", "RPBE": "350 °C"}, "caveat": "Within rev-vdW-DF2's window, a long dose of the precursor by itself favours solid C. It might go on decomposing on that solid, which the model can't show, so a real window may end far lower.", "solids_within_a_cycle": "At 400 °C rev-vdW-DF2 favours solid C after Ir(EtCp)(chd), by 0.82 eV an atom. The model keeps such atoms on top, for another dose to remove, so a real film may be less pure, or that solid.", "self-limited growth, without the window's other conditions": {"rev-vdW-DF2": "200 to 400 °C", "r²SCAN+rVV10": "375 to 400 °C", "optB88-vdW": "150 to 400 °C", "RPBE": "325 to 350 °C"}}}